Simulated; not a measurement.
{"formula": "Sr5Pu3O12", "space_group": "P-62m", "property": "relaxed structure and formation energy", "method": {"name": "r²SCAN", "program": "dft", "known_error": "On compounds of Pa to Cm in our tests, with or without rVV10, it missed over 50 measured formation enthalpies by 0.07 to 0.08 eV per atom and 147 volumes by 2.2% on average."}, "notes": ["A learned potential took the relaxation's first steps, and DFT finished it. No distortion of lower symmetry was looked for, except any that an order of spins or orbitals brings, so the crystal may be unstable against one.", "The values with spin–orbit coupling rest on a further run, with no atom moved and the spins started along c. All the others leave it out. With Pa to Cm we haven't tested the coupling's effect on the formation energy against measurement, and it can differ much between functionals and between programs.", "The hull is built from a list of measured and predicted phases of these elements, in the same method. Most of those were relaxed by a learned potential and then loosely by DFT, which in a few left the potential's cell as it was.", "In our tests the cohesive energies of Th to Cm missed by up to 1 eV per atom.", "The density takes Pu's mass number as 244.", "The states at the Fermi level are averaged over about 0.1 eV.", "A label such as Sr1 counts that element's sites, in the structure's order.", "Our list of phases has no other structure of this formula, so none was compared.", "A partly filled 5f shell has several states in r²SCAN, and a calculation can end in one that is up to 0.1 eV per atom above the lowest, with another gap and another ranking of the magnetic orders.", "The moments on plutonium are the spins alone, without the orbital moment, which opposes the spin and is usually as large or larger. The real moments on plutonium, and their order, may be quite different, or they may vanish.", "Plutonium has no stable isotope, so this crystal is radioactive.", "r²SCAN can give a metal moments that are too large, or that the real one lacks, and can choose the wrong order."], "caution": "Some of these results are doubtful; see the notes after them.", "values": {"formation_energy_eV_per_atom": -3.228, "energy_above_hull_meV_per_atom": 1, "cohesive_energy_eV_per_atom": 5.87, "band_gap_eV": 0.0, "states_at_fermi_level_per_eV_per_atom": 0.11, "unenhanced_sommerfeld_coefficient_mJ_per_K2_per_mol_of_atoms": 0.26, "density_g_per_cm3": 7.19, "volume_Å3_per_atom": 15.73, "magnetic_order": "ferromagnetic", "kind_of_order_is_decided_in_this_method": false, "net_moment_μB_per_formula_unit": 10.0, "formation_energy_with_spin_orbit_eV_per_atom": -3.274, "band_gap_with_spin_orbit_eV": 0.0, "states_at_fermi_level_with_spin_orbit_per_eV_per_atom": 0.38, "dimensions_of_bonding": 3, "is_polar": false, "nearest_neighbours_Å": {"Pu–O": 2.08, "Sr–O": 2.47}, "neighbours": {"Sr1": "9 O (6 at 2.63 and 3 at 2.93 Å)", "Sr2": "7 O (1 at 2.47, 2 at 2.56 and 4 at 2.62 Å)", "Pu": "6 O (2 at 2.08, 2 at 2.22 and 2 at 2.24 Å) [PuO₆ octahedron, angles 75 to 106°]", "O1": "2 Pu at 2.22 Å (106° apart) and 3 Sr (1 at 2.47 and 2 at 2.93 Å)", "O2": "2 Pu at 2.24 Å (105° apart) and 2 Sr at 2.56 Å", "O3": "1 Pu at 2.08 Å and 4 Sr (2 at 2.62 and 2 at 2.63 Å)"}, "shortest_distances_of_other_pairs_Å": {"Sr–Sr": 3.55, "Pu–Pu": 3.55, "Sr–Pu": 3.66}, "lowest_mixture_of_other_formulas": [{"formula": "Sr2PuO4", "space_group": "Pbam", "share_of_atoms": 0.467, "formation_energy_eV_per_atom": -3.273, "structure_is_by_analogy": true}, {"formula": "Sr2Pu2O7", "space_group": "P-1", "share_of_atoms": 0.367, "formation_energy_eV_per_atom": -3.243, "structure_is_by_analogy": true}, {"formula": "Sr3PuO6", "space_group": "R-3", "share_of_atoms": 0.167, "formation_energy_eV_per_atom": -3.073, "structure_is_from": "Alexandria"}], "energy_above_that_mixture_meV_per_atom": 1}, "structure": {"cell": {"a": 10.118, "c": 3.548}, "sites": [["Sr", "2c", "1/3", "2/3", 0], ["Sr", "3f", 0.2828, 0, 0], ["Pu", "3g", 0.6578, 0, 0.5], ["O", "3f", 0.5265, 0, 0], ["O", "3f", 0.7935, 0, 0], ["O", "6k", 0.2085, 0.4458, 0.5]], "relaxed_in": "r²SCAN", "before_relaxation": {"source": "a guess, made by putting other elements into another crystal's structure, and relaxing or resizing it with learned potentials", "space_group": "P-62m", "cell": {"a": 10.13, "c": 3.539}, "sites": [["Sr", "2c", "1/3", "2/3", 0], ["Sr", "3f", 0.2841, 0, 0], ["Pu", "3g", 0.6586, 0, 0.5], ["O", "3f", 0.5282, 0, 0], ["O", "3f", 0.7933, 0, 0], ["O", "6k", 0.208, 0.4455, 0.5]]}}, "notes_on_the_results": {"notes": ["Through its 9 O, Sr1 shares faces with 5 Sr, edges with 6 Pu, and corners with 9 Sr. Through its 7 O, Sr2 shares faces with 2 Sr, edges with 2 Sr and 4 Pu, and corners with 6 Sr and 2 Pu. Through its 6 O, Pu shares edges with 8 Sr and 2 Pu, and corners with 2 Sr.", "The formation energy is relative to fcc Sr (ferromagnetic in r²SCAN, unlike the real metal; the moments lower that metal by about 8 meV per Sr atom), distorted δ-Pu (not its usual form, antiferromagnetic in r²SCAN, unlike the real metal) and O₂ molecules.", "The relaxed crystal is itself among the listed phases, one built by analogy with a form of K₅Pu₃O₁₂.", "The magnetic order is undecided, since the lowest states are too close to rank with confidence.", "A distortion to a lower symmetry strains the crystal by up to 0.4% and shifts atoms by up to 0.06 Å, which is averaged out in the structure that is given. Before that averaging, 2/3 of Pu has 6 O (2 at 2.12, 2 at 2.22 and 2 at 2.25 Å) and 1/3 has 6 O (2 at 2.03, 2 at 2.20 and 2 at 2.24 Å).", "It has no gap, as the valence and conduction bands overlap, by at least 0.51 eV. r²SCAN puts the filled 5f levels of plutonium too high and the empty ones too low, which can close a gap, and then makes its magnetic order unreliable. Such salts are usually insulators, so the real crystal may well have a gap.", "With spin–orbit coupling it has no gap, as the valence and conduction bands, of both spins together, overlap by at least 0.17 eV. Without it there is none, as they overlap by at least 0.51 eV. The two overlaps come from different k-points, so a change in them needn't all be the coupling's."]}, "run_times": {"relaxation_and_ground_state": ["The learned potential PET-OMat, first guess at the structure, which DFT may not use (20 atoms): 11 s on 4 vCPUs (AMD EPYC).", "r²SCAN single point, 3 runs (20 atoms, spin-polarised): from 68 s (72 k-points, light settings) to 95 s (63 k-points) on 4 vCPUs (Intel Xeon), summing to 4.1 min.", "r²SCAN single point, 15 runs (spin-polarised): from 29 s (40 atoms, 36 k-points, light settings) to 36 min (40 atoms, 252 k-points) on 16 vCPUs, summing to 89 min.", "r²SCAN single point, 2 runs (40 atoms, 64 k-points, spin-polarised, light settings): 5.0 to 6.2 min each on 32 vCPUs (AMD EPYC).", "r²SCAN relaxation, 8 runs (spin-polarised): from 5.0 min (20 atoms, 176 k-points, 8 steps) to 1.8 h (40 atoms, 252 k-points, 7 steps) on 16 vCPUs, summing to 5.7 h.", "r²SCAN relaxation (40 atoms, 72 k-points, spin-polarised, 17 steps): 2.8 h on 32 vCPUs (Intel Xeon).", "r²SCAN relaxation, with its SCF unconverged (40 atoms, 72 k-points, spin-polarised, 9 steps): 72 min on 16 vCPUs (Intel Xeon).", "r²SCAN single point with band energies, 4 runs (20 atoms, 270 k-points, spin-polarised): from 4.8 min (bands at 23 k-points) to 9.2 min (bands at 188 k-points) on 16 vCPUs (Intel Xeon), summing to 28 min.", "r²SCAN single point with density of states (20 atoms, 72 k-points, 576-point k-mesh for the density of states, spin-polarised): 3.6 min on 16 vCPUs (Intel Xeon).", "r²SCAN+SOC single point with density of states (20 atoms, 72 k-points, 576-point k-mesh for the density of states): 39 min on 16 vCPUs (Intel Xeon).", "r²SCAN+SOC single point with band energies (20 atoms, 72 k-points, bands at 22 k-points): 19 min on 16 vCPUs (Intel Xeon).", "Together these used 253 vCPU-hours."]}}